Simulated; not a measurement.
{"formula": "FrH2Cl", "space_group": "Pmmn", "property": "relaxed structure and formation energy", "method": {"name": "r²SCAN+rVV10", "program": "dft", "known_error": "On compounds with a large volume per atom in our tests, it missed measured formation enthalpies by 0.06 eV per atom and volumes by 1.7% on average."}, "notes": ["The values with spin–orbit coupling rest on a further run, with no atom moved. All the others leave it out.", "The hull is built from a list of measured and predicted phases of these elements, in the same method. Most of those were relaxed by a learned potential and then loosely by DFT, which in a few left the potential's cell as it was.", "The formation energy leaves out zero-point energy, which matters with so much hydrogen.", "The formation energy is relative to bcc Fr (a calculated form, as the solid has never been made), H₂ molecules and Cl₂ molecules.", "Our list of phases has no other structure of this formula, so none was compared.", "Nearly all the compounds of Fr from which the hull is built are copies of like elements' compounds, so a missing competing phase is likelier than usual.", "Francium has no stable isotope, so this crystal is radioactive.", "The gap in r²SCAN+rVV10 is typically 20 to 30% too narrow, by our tests."], "structure": {"origin_choice": 2, "cell": {"a": 4.999, "b": 5.098, "c": 7.715}, "sites": [["Fr", "2a", 0.25, 0.25, 0.2222], ["H", "4f", 0.6754, 0.25, 0.5263], ["Cl", "2a", 0.25, 0.25, 0.7714]], "relaxed_in": "r²SCAN+rVV10", "before_relaxation": {"source": "a guess, made by putting other elements into another crystal's structure, with its cell estimated from like compounds, by learned potentials and a fit to DFT's volumes", "space_group": "Pmmn", "origin_choice": 2, "cell": {"a": 4.94, "b": 4.996, "c": 9.015}, "sites": [["Fr", "2a", 0.25, 0.25, 0.1944], ["H", "4f", 0.6741, 0.25, 0.5264], ["Cl", "2a", 0.25, 0.25, 0.8095]]}}, "values": {"formation_energy_eV_per_atom": -1.095, "energy_above_hull_meV_per_atom": 40, "band_gap_eV": 5.45, "gap_is_direct": false, "least_direct_gap_eV": 5.6, "density_g_per_cm3": 4.4, "volume_Å3_per_atom": 24.58, "magnetic_order": "none", "formation_energy_with_spin_orbit_eV_per_atom": -1.096, "band_gap_with_spin_orbit_eV": 5.36, "least_direct_gap_with_spin_orbit_eV": 5.47, "dimensions_of_bonding": 3, "is_polar": false, "nearest_neighbours_Å": {"H–H": 0.75, "H–Cl": 2.85, "Fr–H": 3.17}, "neighbours": {"Fr": "6 H (2 at 3.17 and 4 at 3.23 Å) and 5 Cl (1 at 3.48 and 4 at 3.57 Å) [1 more Cl at 4.24 Å]", "H": "1 H at 0.75 Å and 3 Fr (1 at 3.17 and 2 at 3.23 Å)", "Cl": "2 H at 2.85 Å (97° apart) and 5 Fr (1 at 3.48 and 4 at 3.57 Å)"}, "lowest_mixture_of_other_formulas": [{"formula": "H2", "space_group": "I4/mmm", "share_of_atoms": 0.5, "formation_energy_eV_per_atom": -0.004, "structure_is_from": "the Materials Project"}, {"formula": "FrCl", "space_group": "Pm-3m", "share_of_atoms": 0.5, "formation_energy_eV_per_atom": -2.266, "structure_is_by_analogy": true}], "energy_above_that_mixture_meV_per_atom": 40}, "notes_on_the_results": {"notes": ["DFT reaches this structure both by itself and after a learned potential has taken the relaxation's first steps. No distortion of lower symmetry was looked for, except any that an order of spins or orbitals brings, so the crystal may be unstable against one.", "No moments survive from a start with parallel spins.", "The band gap is indirect, from the zone-boundary point k = (0.5, 0.5, 0) to the zone-boundary point k = (0, 0, 0.5). The least direct gap lies at the zone-boundary point k = (0, 0, 0.5). Here k is in the reciprocal axes of the conventional cell."]}, "run_times": {"relaxation_and_ground_state": ["The learned potential PET-MAD, first guess at the structure, which DFT may not use (8 atoms): 13 s on 4 vCPUs (Intel Xeon).", "r²SCAN+rVV10 single point, 4 runs (8 atoms): from 8 s (36 k-points) to 71 s (48 k-points, spin-polarised) on 4 vCPUs (Intel Xeon), summing to 2.4 min.", "r²SCAN+rVV10 relaxation, 4 runs (8 atoms): from 23 s (36 k-points, 2 steps) to 4.1 min (48 k-points, 16 steps) on 4 vCPUs (Intel Xeon), summing to 7.0 min.", "r²SCAN+rVV10 single point with band energies (8 atoms, 75 k-points, bands at 87 k-points): 7 s on 16 vCPUs (Intel Xeon).", "r²SCAN+rVV10 single point with band energies, 3 runs (8 atoms, 75 k-points): from 8 s (bands at 7 k-points) to 12 s (bands at 26 k-points) on 4 vCPUs (Intel Xeon), summing to 29 s.", "r²SCAN+rVV10+SOC single point with band energies (8 atoms, 36 k-points, bands at 12 k-points): 18 s on 16 vCPUs (Intel Xeon).", "Together these used 47 vCPU-minutes."]}}